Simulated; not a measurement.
{"film": "amorphous In–Zn oxide (In:Zn = 1:1)", "defect": "an oxygen vacancy", "method": "Plane-wave PAW DFT in VASP 6.6.1, with the potentials In_d, Ga_d_GW, Zn, O and H, at 450 eV, in a periodic amorphous cell of about 72 metal atoms, made self-consistent at the one k-point (¼, ¼, ¼). Each run begins with a rough one in PBEsol, which in a charged cell gives a BRMIX warning, as it starts from neutral atoms. Every run is a single point at a structure that r²SCAN relaxed in our DFT code, in a cell that a learned potential had quenched. A defect's structure is a minimum from a search about one site. It needn't be the lowest there, nor its charge the stable one. The cell has one defect for about 100 O, and a uniform background cancels any charge. Its O are matched to the perfect film's by the least movement, which also names any vacant site, and a distance from the defect is from the nearest of that site and its H. r²SCAN and LAK are meta-GGAs, and HSE06 is a screened hybrid. A quadrupole coupling, as NMR sees it, is C_Q = eQV_zz/h, where V_zz is the largest principal value in size of the electric field gradient at the nucleus, with the atoms at rest and no spin. η is that tensor's asymmetry, from 0 to 1, and near 1 the sign of C_Q means little. Q is 2.85783 for ²H, −25.58 for ¹⁷O, 772 for ¹¹⁵In, 107 for ⁷¹Ga and 122 for ⁶⁷Zn, in mb (Pyykkö, Mol. Phys. 116, 1328, 2018), the last good to 8%. The cores are frozen, so their polarisation is left out. The atoms described are any H, any hydroxyl's O, the nearest metal to any H on metal and, where electrons are trapped, the nearby metal or pair of metals whose spheres gain most s electrons in r²SCAN. Beside an H, those must also match the metals that hold the electrons in our DFT code. If that leaves no O or no metal, the most changed one is added, which is that within 4 Å whose 1s level the defect moves most, up or down. In, Ga and Zn count as bonded to O within 2.65, 2.35 and 2.5 Å, and to H within 2.45, 2.2 and 2.25, and H to O within 1.3.", "film's_making": "The film is modelled by 7 cubic, periodic and stoichiometric cells of 162 atoms, with no surface and no hydrogen of their own. A learned potential cooled each from a melt, at 10 K/ps from 1,900 to 700 K, at no pressure. 5 more of this film's cells were dropped for beginning to crystallise. r²SCAN relaxed the cells to zero pressure, though a cube keeps a shear stress of about 1 GPa, and aged them: it put a vacancy (neutral, and +2) or a proton at each O, or a hydride beside each metal atom, relaxed, undid that and relaxed again, and kept any form that was over 0.04 eV lower with no O–O or metal–metal bond. A wider search can still find lower ones. A sputtered or ALD film isn't made so, and its structure may differ.", "known_errors": "Against PySCF's r²SCAN with all electrons in 11 small molecules, the gradients at In, Ga and Zn were on average 10 to 12% too small with the usual potentials, and 2 to 4% with semicore ones, which free the next s and p shells. With either they were about 4% too small at O, and 3% too large at H. In four cells of amorphous InGaZnO₄, semicore potentials raised In's by 10%, Ga's by 9% and Zn's by 4%. No value here is corrected for that. In five defects' cells with the usual potentials, a cutoff of 600 eV or four k-points moved an element's in r²SCAN by under 1% on average. No larger cell was tried, and no second code has repeated a film.", "lab_check": "Against seven measured couplings of Zn, Ga and O in crystalline oxides and hydroxides, r²SCAN's median miss was 20%, which misses our bar of 15%, LAK's 20% and HSE06's 18%. r²SCAN's were 20 to 26% too small at three Ga, 43% at the one Zn, and up to 17% too large at three O. With semicore potentials, which we tried afterwards, its median miss was 18%. We found none at In or H, or in a film.", "series": "Quadrupole couplings: oxygen vacancies in amorphous In–Zn oxide (In:Zn = 1:1)", "cell": {"name": "cell 2, site 108", "atoms_with_no_defect": "In36 Zn36 O90", "side_Å": 12.77, "film's_density_g/cm³": 6.32}, "charge": "+2", "metals_about_the_vacant_site_in_the_perfect_film": "In3", "atoms_within_4_Å_of_the_defect_or_described_below,_by_their_numbers_in_this_cell,_xyz_in_Å": "the vacant site: 0.00 0.00 0.00; In 29: 0.44 -0.42 1.78; O 72: -0.60 1.31 1.41; In 16: -1.73 1.21 -0.36; O 90: 1.55 -1.46 0.40; O 98: -1.92 -0.90 -1.33; In 18: 1.44 -1.43 -1.64; O 118: 1.87 0.71 -1.82; Zn 42: 2.27 1.80 -0.20; O 107: -1.38 -2.16 1.40; O 153: 2.16 1.05 1.69; O 115: -0.72 2.41 -1.79; Zn 53: 0.27 1.20 -3.06; O 73: 0.21 -0.82 -3.28; In 10: -1.70 -2.91 -0.65; O 160: 0.32 -3.32 -1.34; Zn 70: 0.24 3.08 1.97; O 106: 1.36 3.47 0.38; O 94: 0.37 -1.58 3.48; Zn 49: -1.77 -0.85 -3.37; O 99: -3.79 0.91 -0.83; O 151: -2.76 2.78 0.78", "nuclei": [{"nucleus": "¹⁷O of atom 107", "is": "the most changed O within 4 Å", "neighbours_(and_how_many_O_each_metal_has)": "In at 2.07 Å (5 O), Zn at 2.12 Å (4 O), In at 2.21 Å (6 O), In at 2.55 Å (5 O)", "from_the_defect_Å": 2.93, "in_the_perfect_film": "Zn at 1.98 Å (4 O), In at 2.05 Å (5 O), In at 2.16 Å (6 O)", "moved_from_there_Å": 0.3, "in_the_perfect_film_in_r²SCAN": {"C_Q_MHz": 3.82, "η": 0.62}, "C_Q_MHz": {"r²SCAN": -2.57, "LAK": -2.43, "HSE06": -2.8}, "η": {"r²SCAN": 0.69, "LAK": 0.62, "HSE06": 0.71}}, {"nucleus": "⁶⁷Zn of atom 70", "is": "the most changed metal within 4 Å", "neighbours": "O at 1.97, 1.99, 2.04 and 2.11 Å; nearest metal In at 3.13 Å", "from_the_defect_Å": 3.66, "in_the_perfect_film": "O at 1.91, 1.92, 2.00 and 2.10 Å; nearest metal In at 3.01 Å", "moved_from_there_Å": 0.5, "in_the_perfect_film_in_r²SCAN": {"C_Q_MHz": -21.6, "η": 0.87}, "C_Q_MHz": {"r²SCAN": 17.9, "LAK": 18.2, "HSE06": 18.3}, "η": {"r²SCAN": 0.77, "LAK": 0.77, "HSE06": 0.82}}], "other_atoms_within_4_Å": {"columns": "the atom (and its neighbours), its distance from the defect in Å, C_Q in MHz in the perfect film in r²SCAN, the same here in r²SCAN, LAK and HSE06, and η here in r²SCAN", "rows": ["In 29 (5 O, was 4 O) 1.88 283 358 354 377 0.46", "O 72 (In2Zn) 2.01 4.46 6.28 5.92 6.53 0.46", "In 16 (5 O) 2.14 -276 -164 -161 -174 0.88", "O 90 (In2Zn, was In2Zn2) 2.16 2.73 5.62 5.29 5.85 0.23", "O 98 (In3Zn) 2.50 -2.60 3.07 2.96 -3.18 0.98", "In 18 (5 O, was 6 O) 2.61 173 -167 -167 -178 0.22", "O 118 (InZn3) 2.71 2.16 -2.08 -2.03 -2.07 0.47", "Zn 42 (4 O) 2.90 20.0 22.0 22.5 22.2 0.47", "O 153 (In2Zn2) 2.93 1.77 -1.73 -1.71 -1.76 0.90", "O 115 (In2Zn2) 3.09 2.73 3.16 3.01 3.32 0.60", "Zn 53 (4 O) 3.30 15.4 15.5 15.9 15.7 0.94", "O 73 (InZn3) 3.38 1.41 -2.15 -2.03 -2.29 0.65", "In 10 (6 O) 3.43 -159 192 191 201 0.34", "O 160 (In4) 3.59 -2.08 -2.49 -2.40 -2.57 0.60", "O 106 (In2Zn2) 3.74 -1.51 -1.59 -1.51 -1.74 0.78", "O 94 (In2Zn, was In2Zn2) 3.84 -3.27 4.37 4.08 4.60 0.56", "Zn 49 (4 O) 3.90 -8.5 10.0 10.1 10.1 0.87", "O 99 (In4) 3.98 -1.40 1.53 1.54 1.56 0.64", "O 151 (In3Zn) 4.00 -2.89 -2.11 -2.01 -2.23 0.55"]}, "run_times": ["r²SCAN ground state, with core levels and field gradients, in VASP, 2 runs (161 to 162 atoms): 727 to 1,083 s each on 16 vCPUs (AMD EPYC).", "LAK ground state, with core levels and field gradients, in VASP (161 atoms): 1,207 s on 16 vCPUs (AMD EPYC).", "HSE06 ground state, with core levels and field gradients, in VASP (161 atoms): 2,478 s on 16 vCPUs (Intel Xeon)."]}